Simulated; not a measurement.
{"formula": "Ca2Te2O7", "space_group": "Cm", "property": "electronic permittivity and Born charges", "method": {"name": "HSE06 perturbation theory, with the ions held, on the structure from r²SCAN", "program": "dft", "known_error": "In our tests of HSE06 on 19 crystals without moments, the electronic permittivity was typically 2% from the measured one, and at worst 35% too low."}, "notes": ["The indices and the reflectance, at normal incidence, hold well below the gap and above the vibrations, and the polarisability is by Clausius and Mossotti's relation. A single permittivity is a mean over directions, and the single index and the reflectance follow from the mean electronic permittivity. The principal indices are listed lowest first, and the birefringence is their spread.", "Tensors have x along a and y in the plane of a and b, and a Born tensor is that of the atom at its site's listed position, with a row for each direction of the field. An element's sites are numbered in the structure's order.", "The structure's stability wasn't tested in HSE06.", "The values leave out spin–orbit coupling.", "The remaining notes are on the crystal's structure and ground state.", "The gap in r²SCAN is typically 20 to 30% too narrow, by our tests."], "caution": "The crystal's structure or ground state is in some doubt; see the notes after the results.", "values": {"electronic_permittivity": 3.52, "refractive_index": 1.88, "principal_refractive_indices": [1.796, 1.828, 1.999], "birefringence": 0.203, "reflectance_below_the_gap": 0.093, "electronic_polarisability_Å3_per_formula_unit": 17.4, "electronic_permittivity_tensor": [[3.97, 0, 0.15], [0, 3.34, 0], [0.15, 0, 3.26]], "born_charges_e": [{"site": "Ca", "mean": 2.57, "tensor": [[2.52, -0.09, 0.13], [0.04, 2.41, -0.04], [0.09, -0.08, 2.79]]}, {"site": "Te1", "mean": 4.71, "tensor": [[6.16, 0, -1.49], [0, 4.23, 0], [-0.15, 0, 3.75]]}, {"site": "Te2", "mean": 3.83, "tensor": [[5.66, 0, 1.65], [0, 3.37, 0], [0.71, 0, 2.45]]}, {"site": "O1", "mean": -1.82, "tensor": [[-1.89, 0, -0.29], [0, -1.62, 0], [-0.44, 0, -1.95]]}, {"site": "O2", "mean": -2.16, "tensor": [[-4.0, 0, -0.15], [0, -1.12, 0], [0.13, 0, -1.36]]}, {"site": "O3", "mean": -2.28, "tensor": [[-3.8, 0, -0.23], [0, -1.31, 0], [-0.37, 0, -1.73]]}, {"site": "O4", "mean": -1.79, "tensor": [[-1.65, 0.1, 0.16], [0.13, -2.04, -0.92], [0.12, -0.46, -1.69]]}, {"site": "O5", "mean": -1.92, "tensor": [[-1.93, -0.3, -0.03], [-0.18, -2.14, -0.55], [-0.15, -0.39, -1.69]]}]}, "structure": {"cell": {"a": 7.392, "b": 8.437, "c": 5.11, "beta": 90.26}, "sites": [["Ca", "4b", 0, 0.2255, 0], ["Te", "2a", 0.2151, 0, 0.5255], ["Te", "2a", 0.7038, 0, 0.4677], ["O", "2a", 0.0991, 0, 0.2062], ["O", "2a", 0.4375, 0, 0.3232], ["O", "2a", 0.9701, 0, 0.6762], ["O", "4b", 0.2436, 0.3367, 0.2315], ["O", "4b", 0.2705, 0.1761, 0.7262]], "relaxed_in": "r²SCAN", "starting_structure": "a calculated one from the Alexandria database"}, "ground_state": {"method": "r²SCAN", "program": "dft", "energy_above_hull_meV_per_atom": 64, "magnetic_order": "none"}, "notes_on_the_results": {"notes": ["The remaining notes are on the crystal's structure and ground state.", "In a separate calculation of its elastic constants at 0 K, a strain lowered the structure's energy, so it came out mechanically unstable. These values are for it undistorted.", "The crystal's relaxation moved far from the starting structure."]}, "run_times": {"this_property": ["HSE06 single point (11 atoms, 16 k-points): 19 s on 16 vCPUs (Intel Xeon).", "HSE06 DFPT permittivity and Born charges with their ground state (11 atoms, 16 k-points, further k-points of its own for the field's response): 61 s on 16 vCPUs (Intel Xeon).", "Together these used 21 vCPU-minutes."]}}